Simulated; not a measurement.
{"material": "amorphous Ta₆₁La₂₅Si₁₄ oxide", "family": "optical oxide films and glasses", "design": {"base": "Ta", "second": "Si", "second_percent": 14, "third": "La", "third_percent": 25, "fourth": null, "fourth_percent": 0}, "nominal_atomic_percent": {"La": 7.86, "O": 68.55, "Si": 4.4, "Ta": 19.18}, "method": "The learned potential PET-MAD-S 1.6 cooled 6 melts of about 100 atoms (starting temperature 3900 to 4400 K) at 87 to 97 K/ps, with its pressure corrected to DFT's, to 45% of their starting temperature, and then to 300 K in a few ps. r²SCAN+rVV10 then relaxed each glass's atoms and volume at 0 K. Springs kept the hot anions from pairing. So fast a quench leaves more disorder than a real glass has, and the composition may really crystallise or unmix. VASP then calculated the cells in r²SCAN+rVV10 at one k-point, without spin. A cell counts as relaxed if no force is over 0.15 eV/Å. A learned potential proposes how the ions follow a strain or a field, and directions in which it slides are pinned. That can leave one cell's modulus a fifth too high. The moduli are Voigt's averages, an upper bound. Neighbours are counted within 1.32 times the cation's usual distance to its three nearest anions, and their means are over the cations. The mean bond length averages each kind of bond's median. The formation energy is from the elements' crystals and molecules, whose runs had their own cutoff and k-meshes, with no correction. The electrons' responses are plain r²SCAN's. The spectrum is of independent electrons on a finer mesh, with the empty bands raised by HSE06's shift. Tauc's line is fitted where α is 30,000 to 200,000 per cm, and no gap is given where it ends well below the cells' lowest transitions. The index is at 633 nm, from ε∞ in a finite field, with that spectrum's dispersion.", "check_against_measurements": {"summary": "Against measurements on dense films and bulk glasses of oxides and oxynitrides, this method's mean error, and its root-mean-square error in a change, were: density 1% low and 5% (45 cases); Young's modulus 18% low and 21% (29 cases); index 1% high and 3% (34 cases); dielectric constant κ 3% low and 37% (76 cases); Tauc gap 13% low and 23% (31 cases, and 1 with no value). Over amorphous materials of all sorts, they were 1% high and 2% for 50 bond lengths, and 1% high and 13% for 53 coordination numbers. No formation energy or thermal conductivity was compared.", "properties": {"density": {"bar": "met", "least_change_taken_as_resolved": "12%"}, "Young's modulus": {"bar": "missed, with an error in a change of 21% (23% among films), against a bar of 11% and 64% for predicting no change", "least_change_taken_as_resolved": "26%"}, "refractive index": {"bar": "missed, with an error in a change of 4.1% among films, against a bar of 3.5% and 19% for predicting no change", "least_change_taken_as_resolved": "7%"}, "dielectric constant κ": {"bar": "missed, with an error in a change of 37% (45% among films), against a bar of 15% and 90% for predicting no change", "least_change_taken_as_resolved": "57%"}, "Tauc gap": {"bar": "missed, with an error in a change of 23%, against a bar of 9% and 39% for predicting no change", "least_change_taken_as_resolved": "26%"}, "mean bond length": {"bar": "missed, with an error in a change of 2.7% among films, against a bar of 2% and 22% for predicting no change", "least_change_taken_as_resolved": "4%"}, "mean coordination number": {"bar": "missed, with an error in a change of 13% (15% among films), against a bar of 10% and 69% for predicting no change", "least_change_taken_as_resolved": "17%"}}}, "density_g_per_cm3": {"mean": 6.842, "standard_error": 0.129, "cells": 6}, "youngs_modulus_gpa": {"mean": 84.681, "standard_error": 5.189, "cells": 6}, "refractive_index": {"mean": 2.037, "standard_error": 0.023, "cells": 4}, "static_dielectric_constant": {"mean": 18.701, "standard_error": 1.034, "cells": 4}, "tauc_gap_ev": {"mean": 4.847, "standard_error": 0.049, "cells": 4}, "mean_coordination": {"mean": 5.868, "standard_error": 0.059, "cells": 6}, "mean_bond_length_angstrom": {"mean": 2.107, "standard_error": 0.007, "cells": 6}, "formation_energy_ev_per_atom": {"mean": -3.222, "standard_error": 0.008, "cells": 6}, "reuss_lower_bound_on_youngs_modulus_gpa": 73.642, "neighbours": {"La": {"O": {"number": 7.617, "median_distance_angstrom": 2.524}}, "O": {"La": {"number": 0.869, "median_distance_angstrom": 2.524}, "Si": {"number": 0.265, "median_distance_angstrom": 1.629}, "Ta": {"number": 1.558, "median_distance_angstrom": 1.955}}, "Si": {"O": {"number": 4.037, "median_distance_angstrom": 1.629}}, "Ta": {"O": {"number": 5.583, "median_distance_angstrom": 1.955}}}, "spectrum": {"note": "Near and below the gap it includes the defect states that so fast a quench leaves.", "photon_energy_ev": [3.8, 4.3, 4.8, 5.3, 5.8, 6.3, 6.8, 7.3, 7.8], "epsilon_2": [0.0, 0.0, 0.027, 0.435, 1.686, 3.315, 4.603, 4.872, 4.675]}, "notes_on_the_results": {"remarks": ["HSE06's highest filled and lowest empty levels at Γ, which may be a defect's, lie 4.74, 4.55, 4.97, 4.68 eV apart in the cells. It puts the six levels on each side of the gap 1.07 eV further apart, on average, than r²SCAN does.", "Tauc's line is fitted to the cells' mean r²SCAN spectrum of independent electrons, raised by that much, where α is 30,000 to 200,000 cm⁻¹. α first reaches 10,000 cm⁻¹ at 5.00 eV and 100,000 cm⁻¹ at 5.55 eV.", "The cells' own indices are 2.104, 2.006, 2.011, 2.026, and those cells' mean density is 6.972 g/cm³."]}, "run_times": ["melt and quench on the learned potential PET-MAD-S 1.6 (with VASP's single points, to correct its pressure), 6 runs (98 to 102 atoms): 7,527 to 11,047 s each on 4 vCPUs (AMD EPYC).", "r²SCAN+rVV10 relaxation in VASP, 6 runs (98 to 102 atoms): 656 to 4,308 s each on 16 vCPUs (AMD EPYC, Intel Xeon).", "r²SCAN response to a field in VASP, 4 runs (98 to 102 atoms): 2,960 to 3,871 s each on 16 vCPUs (AMD EPYC, Intel Xeon).", "r²SCAN+rVV10 force constants in VASP, 4 runs (98 to 102 atoms): 723 to 1,623 s each on 16 vCPUs (AMD EPYC, Intel Xeon).", "r²SCAN+rVV10 elastic constants in VASP, 6 runs (98 to 102 atoms): 1,771 to 2,412 s each on 16 vCPUs (AMD EPYC, Intel Xeon).", "HSE06 levels in VASP, 4 runs (98 to 102 atoms): 397 to 504 s each on 16 vCPUs (AMD EPYC, Intel Xeon).", "r²SCAN optical spectrum in VASP, 4 runs (98 to 102 atoms): 1,257 to 1,743 s each on 16 vCPUs (AMD EPYC, Intel Xeon)."]}